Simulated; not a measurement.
{"formula": "Rb2CuBr3Cl", "space_group": "Immm", "property": "magnetic ground state among collinear orders", "method": {"name": "r²SCAN+rVV10", "program": "dft", "known_error": "On oxides and halides that come out as metals without a U in our tests, it told rightly whether a magnet has a net moment or is an antiferromagnet in 25 of 44, and gave moments to 32 of 38 that have no magnetic order. Its competing phases and elements may have used any of our builds. Put on one zero, their energies agreed within 0.13 meV per atom in nine of ten, but about one magnetic run in fifty ended in another state."}, "notes": ["The moments are spins alone, and a site's is that within a sphere whose radius is about 0.4 of its atom's shortest bond.", "A label such as Br1 counts that element's sites, in the structure's order.", "Without a U, r²SCAN+rVV10 can turn an insulating oxide or halide with moments into a metal.", "r²SCAN+rVV10 can give a metal moments that are too large, or that the real one lacks, and can choose the wrong order."], "caution": "Some of these results are doubtful; see the notes after them.", "values": {"magnetic_order": "ferromagnetic", "kind_of_order_is_decided_in_this_method": false, "net_moment_μB_per_formula_unit": 0.87, "magnetisation_T": 0.049, "site_moments_μB": {"Cu": 0.46, "Br1": 0.07, "Br2": 0.09, "Cl": 0.08}, "spin_polarisation_at_fermi_level_percent": -49, "list_of_orders": [{"order": "spins opposed in none of the Cu–Cu pairs at 4.95 Å, half at 5.11 Å and 1/4 at 8.99 Å", "energy_meV_per_magnetic_atom": -4.1}, {"order": "parallel spins", "energy_meV_per_magnetic_atom": 0}, {"order": "spins opposed in none of the Cu–Cu pairs at 4.95 Å, none at 5.11 Å and all at 8.99 Å", "energy_meV_per_magnetic_atom": 0.8}, {"order": "spins opposed in none of the Cu–Cu pairs at 4.95 Å, all at 5.11 Å and half at 8.99 Å (0.3 μB on Cu)", "energy_meV_per_magnetic_atom": 28}, {"order": "spins opposed in all of the Cu–Cu pairs at 4.95 Å, all at 5.11 Å and half at 8.99 Å (0.2 μB on Cu)", "energy_meV_per_magnetic_atom": 48}]}, "structure": {"cell": {"a": 4.952, "b": 5.106, "c": 16.519}, "sites": [["Rb", "4i", 0, 0, 0.3609], ["Cu", "2a", 0, 0, 0], ["Br", "2d", 0.5, 0, 0.5], ["Br", "4i", 0, 0, 0.1544], ["Cl", "2b", 0, 0.5, 0.5]], "relaxed_in": "r²SCAN+rVV10", "starting_structure": "a calculated one from the Alexandria database"}, "ground_state": {"method": "r²SCAN+rVV10", "program": "dft", "energy_above_hull_meV_per_atom": 21}, "notes_on_the_results": {"notes": ["By their coarse meshes of k-points, the list's energies can be several meV off.", "The polarisation is averaged over about 0.1 eV, and is negative since it favours the minority spin.", "The magnetic order is undecided, since the lowest states are too close to rank with confidence. One of them has opposed spins and no net moment, and the values are for another. The pairs that Br or Cl bridges at over 140° are Cu–Cl–Cu at 4.95 Å (180°); and Cu–Br–Cu at 5.11 Å (180°).", "This is the lowest state found from seven collinear starts. The list's distances and energies, per Cu, are from rougher runs with fewer k-points, on the structure relaxed from parallel spins. With the full k-points, and relaxed only where that promised a gain, the best other state of short period (spins opposed in none of the pairs at 4.95 Å, none at 5.11 Å and all at 8.99 Å) lies 1.1 meV per Cu higher. An order that turns over less often, as with two layers up and two down, or unevenly, as with one spin in four, lies closer to parallel spins, at +0.4 meV per Cu with the full k-points, but isn't counted as the best other state. The list leaves out further states, from +42 up.", "It isn't a half-metal: the majority spin has a gap of 3.20 eV, but the Fermi level lies 0.21 eV below it."]}}